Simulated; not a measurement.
{"formula": "Cs2CuScBr6", "space_group": "Fm-3m", "property": "Bader charges", "method": {"name": "r²SCAN+rVV10, with Bader's analysis of the density", "program": "our DFT code", "known_error": "In our tests on over 100 crystals, our DFT code's and VASP's mean charges of an element differed by 0.01 e in the median, and by about 0.3 e at most, in perchlorates, where our DFT code's match a calculation with all the electrons."}, "notes": ["A Bader charge is not an oxidation state: in a salt it's usually smaller, and in an alloy it also counts how the atoms share the space.", "Our own script averages the atoms' charges, and gives any maximum of the density on a bond between two like atoms of a non-metal or metalloid to those atoms.", "The remaining notes are on the crystal's structure and ground state.", "r²SCAN binds monovalent Cu in halides too weakly against divalent Cu and the metal, by 0.3 to 0.5 eV for each Cu atom in our tests against measurement. So it makes the real CuCl, CuBr and CuI unstable, and halides with less Cu too stable.", "r²SCAN+rVV10 puts Cu's and Ag's filled d levels too high, so such a compound's gap is typically 1 to 2 eV too narrow, and can close."], "values": {"mean_charges_e": {"Cs": 0.85, "Cu": 0.65, "Sc": 1.9, "Br": -0.71}, "mean_basin_volumes_Å3": {"Cs": 35.8, "Cu": 13.1, "Sc": 10.5, "Br": 34.3}}, "structure": {"cell": {"a": 10.643}, "sites": [["Cs", "8c", 0.25, 0.25, 0.25], ["Cu", "4a", 0, 0, 0], ["Sc", "4b", 0.5, 0.5, 0.5], ["Br", "24e", 0.2504, 0, 0]], "relaxed_in": "r²SCAN+rVV10", "starting_structure": "a calculated one from the Open Quantum Materials Database"}, "ground_state": {"method": "r²SCAN+rVV10", "program": "our DFT code", "energy_above_hull_meV_per_atom": 32, "magnetic_order": "none"}, "run_times": {"this_property": ["Our DFT code, r²SCAN+rVV10 single point with Bader charges (10 atoms, 5×5×5 k-mesh): 25 s on 4 vCPUs (Intel Xeon)."]}}